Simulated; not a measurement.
{"formula": "Mg14CuGa", "space_group": "P-6m2", "property": "Bader charges", "method": {"name": "r²SCAN, with Bader's analysis of the density", "program": "our DFT code", "known_error": "In our tests on over 100 crystals, our DFT code's and VASP's mean charges of an element differed by 0.01 e in the median, and by about 0.3 e at most, in perchlorates, where our DFT code's match a calculation with all the electrons."}, "notes": ["A Bader charge is not an oxidation state: in a salt it's usually smaller, and in an alloy it also counts how the atoms share the space.", "Our own script averages the atoms' charges, and gives any maximum of the density on a bond between two like atoms of a non-metal or metalloid to those atoms.", "Electrons between the atoms, as in an electride, count as an atom's unless the density has a maximum there."], "caution": "Some of these results are doubtful; see the notes after them.", "structure": {"cell": {"a": 6.221, "c": 9.986}, "sites": [["Mg", "2g", 0, 0, 0.2511], ["Mg", "3j", 0.8346, 0.1654, 0], ["Mg", "3k", 0.8331, 0.1669, 0.5], ["Mg", "6n", 0.4957, 0.5043, 0.2452], ["Cu", "1c", "1/3", "2/3", 0], ["Ga", "1d", "1/3", "2/3", 0.5]], "relaxed_in": "r²SCAN", "starting_structure": "a calculated one from the Alexandria database"}, "values": {"mean_charges_e": {"Mg": null, "Cu": -3.19, "Ga": -2.79}, "mean_basin_volumes_Å3": {"Mg": 11.7, "Cu": 46.3, "Ga": 45.9}, "electrons_outside_the_atoms_per_formula_unit": null}, "ground_state": {"method": "r²SCAN", "program": "our DFT code", "energy_above_hull_meV_per_atom": 59, "magnetic_order": "none"}, "notes_on_the_results": {"notes": ["The density has maxima away from the nuclei, whose 8.33 electrons per formula unit belong to no atom.", "Some are so faint that a small change of the density could remove them. Mg has +1.02 e with them and about +0.58 without, so its charge is not settled.", "The basins leave out 24% of the cell, where the density is under 0.001 electrons per bohr³ or belongs to no atom."]}, "run_times": {"this_property": ["Our DFT code, r²SCAN single point with Bader charges (16 atoms, 847 k-points): 38 s on 16 vCPUs (Intel Xeon)."]}}